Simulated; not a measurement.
{"material": "Pm-3m HfRu(110) on I4₁/amd Sn(101)", "family": "joints between two conductors", "design": {"substrate": "Sn", "film": "HfRu", "fit": 1}, "method": "One abrupt interface between two stoichiometric slabs in vacuum, at 0 K, with the film strained to the substrate. Indices are on the axes of each space group's standard setting. Each crystal was relaxed beforehand in r²SCAN+rVV10 in VASP. The learned potential PET-MAD ranked its faces and endings, and with D3 chose the arrangement, and but for magnetic metals and some other magnets set the film's thinning and inner displacements and each slab's far face, which DFT holds as they are. r²SCAN+rVV10 in our DFT code (PAW, 480 eV, dipole correction) relaxed up to 6 Å on each side of the interface, and the same atoms of each slab alone, for up to three pairs of endings. The values are those of the pair with the highest work of separation less the cost of its two cuts, which is the potential's less what the bare slabs gain in DFT.", "check_against_measurements": {"summary": "The works were compared with published values for 30 pairs. The 6 pairs of solid elements, whose values rest on estimated surface energies, were 0.27 J/m² off (root mean square), but the 24 of a metal on a carbide, nitride or boride, mostly measured as liquid drops and then raised by 28% (the median by which the solid metals' calculated surface energies exceed their liquids' measured surface tensions), were 1.3 J/m² too high on average, and their differences hardly beat predicting none (1.15 against 1.26 J/m²). The work functions of 41 faces, nearly all of elements, were 0.31 eV off, and 0.11 eV too low on average. Works between other compounds, and the distance, are unchecked. About a fifth of the library was added after this comparison: most of its magnets, ordered alloys and semimetals, every crystal of over 24 atoms, and those with Pr, Nd or a noble gas.", "properties": {"work of separation": {"bar": "missed, with an error in a change of 1.18 J/m², against a bar of 0.45 and 1.44 for predicting no change", "least_change_taken_as_resolved": "1.45 J/m²"}, "contact potential": {"bar": "missed, with an error in a change of 0.41 eV, against a bar of 0.30 and 0.82 for predicting no change", "least_change_taken_as_resolved": "0.45 eV"}}}, "warnings": ["Nothing tests how far the two crystals would react in time, or whether this interface could be grown. Other faces, endings or oxygen contents can give very different values."], "caution": "Some of these results are doubtful; see the notes after them.", "substrate": {"formula": "Sn", "space_group": "I4_1/amd", "lattice_lengths_A": [5.836, 5.836, 3.185], "face": "(101)", "cells_in_the_ending": 1, "outer_planes_before_relaxing": "Sn, Sn at 0.7 Å, Sn at 2.8 Å", "bare_work_function_eV": 4.13}, "film": {"formula": "HfRu", "space_group": "Pm-3m", "lattice_lengths_A": [3.219, 3.219, 3.219], "face": "(110)", "cells_in_the_ending": 1, "outer_planes_before_relaxing": "HfRu, HfRu at 2.3 Å", "on_the_relaxed_bare_face": "each element's outermost atom lies at a depth of 0.0 Å for Hf and 0.2 Å for Ru", "note": "The lattice lengths are the unstrained crystal's, and the bare levels the strained film's.", "bare_work_function_eV": 4.52}, "fit": "4 cells of HfRu(110) on 3 of Sn(101), with [001] along [10-1], in 58.2 Å² and 78 atoms; the film is strained by +3.3% and −3.9% in the plane and +1.1% along its normal", "values": {"work_of_separation_J_per_m2": 2.74, "shortest_distance_across_A": 2.8, "contact_potential_eV": 0.39}, "standard_errors": {}, "definitions": {"work_of_separation_J_per_m2": "The energy to part the interface into two relaxed slabs, with the film still strained.", "shortest_distance_across_A": "The shortest distance between an atom of the substrate and one of the film.", "contact_potential_eV": "The film's work function less the substrate's, on the bare faces that join."}, "search": ["the learned potential PET-MAD, with D3's dispersion, relaxed 32 placings, and has a work of separation of 2.84 J/m² for this one", "Sn ends, before relaxing and in one cell of its face, in Sn, Sn at 0.7 Å, Sn at 2.8 Å", "HfRu ends, before relaxing and in one cell of its face, in HfRu, HfRu at 2.3 Å"], "other_endings": [], "bonding": "shortest distance across 2.80 Å (Ru–Sn, the film's atom first); contacts within 1.17 times their covalent radii and 0.7 Å of both atoms' shortest: Ru–Sn 13.7 per nm² at 2.80–2.95 Å, Hf–Sn 20.6 per nm² at 2.99–3.16 Å", "structure": {"cell_A": [[4.997, 4.386, 0.0], [-8.274, 4.386, 0.0], [0.0, 0.0, 40.32]], "symbols": "Sn Sn Sn Sn Sn Sn Sn Sn Sn Sn Sn Sn Sn Sn Sn Sn Sn Sn Sn Sn Sn Sn Sn Sn Sn Sn Sn Sn Sn Sn Hf Ru Hf Ru Hf Ru Hf Ru Hf Ru Hf Ru Hf Ru Hf Ru Hf Ru Hf Ru Hf Ru Hf Ru Hf Ru Hf Ru Hf Ru Hf Ru Hf Ru Hf Ru Hf Ru Hf Ru Hf Ru Hf Ru Hf Ru Hf Ru", "substrate_atoms": 30, "positions_from_the_learned_potential_A": [[-4.31, 3.97, 7.39], [-2.13, 5.89, 8.0], [-5.43, 3.0, 10.06], [-3.21, 4.95, 10.72], [-1.56, 6.4, 12.85], [-4.34, 3.95, 13.55], [-2.82, 5.42, 15.83], [-0.51, 7.25, 16.07], [-4.89, 3.47, 18.88], [-2.52, 5.63, 18.86], [-3.74, 8.36, 7.39], [-6.56, 5.89, 8.0], [-4.86, 7.38, 10.06], [-7.63, 4.95, 10.72], [2.29, 2.01, 12.85], [4.51, 3.95, 13.55], [0.68, 0.6, 16.12], [2.91, 2.56, 16.16], [-8.13, 4.5, 19.08], [-5.63, 6.7, 19.13], [0.11, 3.97, 7.39], [-2.7, 1.5, 8.0], [-1.01, 3.0, 10.06], [1.21, 4.95, 10.72], [-2.13, 2.01, 12.85], [0.08, 3.95, 13.55], [1.74, 5.28, 15.83], [-1.15, 2.94, 16.08], [-0.46, 3.47, 18.88], [1.99, 5.55, 18.86], [-2.75, 3.42, 32.93], [-5.45, 3.96, 32.69], [-4.2, 5.06, 30.59], [-4.01, 2.32, 30.53], [-2.76, 3.41, 28.24], [-5.45, 3.96, 28.24], [-4.2, 5.05, 25.94], [-4.01, 2.31, 25.93], [-2.76, 3.41, 23.6], [-5.45, 3.96, 23.61], [-4.2, 5.05, 21.32], [-4.0, 2.31, 21.36], [0.13, 0.13, 32.93], [2.44, 5.06, 32.69], [-1.31, 1.77, 30.59], [3.88, 3.41, 30.53], [0.13, 0.12, 28.24], [2.43, 5.06, 28.24], [-1.32, 1.77, 25.94], [3.88, 3.41, 25.93], [0.13, 0.12, 23.64], [2.44, 5.05, 23.61], [-1.31, 1.77, 21.29], [3.88, 3.41, 21.4], [-0.26, 5.61, 32.93], [-2.95, 6.15, 32.69], [-1.7, 7.25, 30.59], [-1.51, 4.51, 30.53], [-0.26, 5.61, 28.24], [-2.95, 6.16, 28.24], [-1.7, 7.25, 25.94], [-1.51, 4.51, 25.93], [-0.26, 5.61, 23.6], [-2.95, 6.15, 23.61], [-1.69, 7.24, 21.28], [-1.51, 4.51, 21.36], [2.63, 2.32, 32.93], [-0.06, 2.86, 32.69], [1.19, 3.96, 30.59], [1.38, 1.22, 30.53], [2.63, 2.32, 28.24], [-0.07, 2.87, 28.24], [1.18, 3.97, 25.94], [1.38, 1.22, 25.93], [2.63, 2.31, 23.65], [-0.07, 2.86, 23.61], [1.19, 3.96, 21.32], [1.38, 1.21, 21.4]], "relaxed_positions_A": [[-4.31, 3.97, 7.39], [-2.13, 5.89, 8.0], [-5.43, 3.0, 10.06], [-3.21, 4.95, 10.72], [-1.56, 6.4, 12.85], [-4.34, 3.95, 13.55], [-2.77, 5.45, 15.82], [-0.47, 7.25, 16.09], [-4.93, 3.47, 18.9], [-2.51, 5.63, 18.85], [-3.74, 8.36, 7.39], [-6.56, 5.89, 8.0], [-4.86, 7.38, 10.06], [-7.63, 4.95, 10.72], [2.29, 2.01, 12.85], [4.51, 3.95, 13.55], [0.81, 0.7, 16.04], [3.02, 2.65, 16.15], [-8.12, 4.51, 19.05], [-5.63, 6.71, 19.11], [0.11, 3.97, 7.39], [-2.7, 1.5, 8.0], [-1.01, 3.0, 10.06], [1.21, 4.95, 10.72], [-2.13, 2.01, 12.85], [0.08, 3.95, 13.55], [1.78, 5.33, 15.81], [-1.11, 2.96, 16.08], [-0.49, 3.43, 18.9], [1.99, 5.55, 18.85], [-2.75, 3.41, 32.92], [-5.44, 3.95, 32.68], [-4.19, 5.05, 30.59], [-4.0, 2.31, 30.53], [-2.75, 3.41, 28.23], [-5.45, 3.95, 28.23], [-4.19, 5.05, 25.95], [-4.0, 2.31, 25.93], [-2.75, 3.4, 23.62], [-5.45, 3.95, 23.63], [-4.19, 5.03, 21.34], [-4.0, 2.31, 21.38], [0.14, 0.12, 32.92], [2.44, 5.05, 32.68], [-1.31, 1.76, 30.59], [3.88, 3.4, 30.53], [0.13, 0.12, 28.23], [2.44, 5.05, 28.23], [-1.31, 1.76, 25.95], [3.88, 3.41, 25.93], [0.14, 0.12, 23.65], [2.44, 5.05, 23.63], [-1.33, 1.76, 21.31], [3.88, 3.4, 21.38], [-0.25, 5.6, 32.92], [-2.94, 6.14, 32.68], [-1.7, 7.25, 30.59], [-1.5, 4.5, 30.53], [-0.26, 5.6, 28.23], [-2.95, 6.15, 28.23], [-1.7, 7.24, 25.95], [-1.51, 4.5, 25.93], [-0.26, 5.6, 23.62], [-2.95, 6.15, 23.63], [-1.7, 7.23, 21.31], [-1.51, 4.5, 21.38], [2.64, 2.31, 32.92], [-0.05, 2.85, 32.68], [1.19, 3.96, 30.59], [1.38, 1.21, 30.53], [2.63, 2.31, 28.23], [-0.06, 2.86, 28.23], [1.19, 3.96, 25.95], [1.38, 1.21, 25.93], [2.63, 2.31, 23.65], [-0.06, 2.86, 23.63], [1.17, 3.96, 21.34], [1.38, 1.21, 21.39]], "largest_force_eV_per_A": 0.016}, "notes_on_the_results": {"warnings": ["The joined cell has rearranged, moving an atom of Sn in Sn by 1.5 Å, and another search could end elsewhere.", "In the joined cell, through much of the slab of Sn, some distances between neighbours have changed by about 0.4 Å beyond any strain, so it may no longer have the structure that is named."]}, "run_times": ["structure search with the learned potential PET-MAD and D3 (78 atoms): 120 s on 16 vCPUs (AMD EPYC).", "r²SCAN+rVV10 relaxation of a slab in our DFT code, 3 runs (30 to 78 atoms): 45 to 368 s each on 16 vCPUs (AMD EPYC).", "r²SCAN+rVV10 single point of a slab in our DFT code, 3 runs (30 to 78 atoms): 22 to 188 s each on 16 vCPUs (AMD EPYC, Intel Xeon)."]}